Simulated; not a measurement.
{"formula": "Ca5PbCl12", "space_group": "C2/m", "property": "Bader charges", "method": {"name": "r²SCAN+rVV10, with Bader's analysis of the density", "program": "our DFT code", "known_error": "In our tests on over 100 crystals, our DFT code's and VASP's mean charges of an element differed by 0.01 e in the median, and by about 0.3 e at most, in perchlorates, where our DFT code's match a calculation with all the electrons."}, "notes": ["Sites are numbered by element in the order of the structure's list, and are given only where an element's atoms differ by 0.05 e or more.", "A Bader charge is not an oxidation state: in a salt it's usually smaller, and in an alloy it also counts how the atoms share the space.", "Our own script averages the atoms' charges, and gives any maximum of the density on a bond between two like atoms of a non-metal or metalloid to those atoms.", "The values leave out spin–orbit coupling.", "The remaining notes are on the crystal's structure and ground state.", "Without spin–orbit coupling, the gap in r²SCAN+rVV10 of a halide of Tl or Pb is typically about 10% too narrow.", "With spin–orbit coupling a gap in r²SCAN+rVV10 is usually too narrow, so it needn't be nearer the real one than the gap without."], "values": {"mean_charges_e": {"Ca": 1.6, "Pb": 1.32, "Cl": -0.78}, "charges_of_unlike_sites_e": {"Cl1": -0.75, "Cl2": -0.8, "Cl3": -0.8, "Cl4": -0.75}, "mean_basin_volumes_Å3": {"Ca": 13.3, "Pb": 23.9, "Cl": 33.9}}, "structure": {"cell": {"a": 7.157, "b": 12.396, "c": 11.578, "beta": 101.89}, "sites": [["Ca", "2a", 0, 0, 0], ["Ca", "4g", 0, 0.3335, 0], ["Ca", "4h", 0, 0.1667, 0.5], ["Pb", "2d", 0, 0.5, 0.5], ["Cl", "4i", 0.1926, 0, 0.6268], ["Cl", "4i", 0.3745, 0, 0.1224], ["Cl", "8j", 0.1268, 0.1665, 0.8797], ["Cl", "8j", 0.2171, 0.3252, 0.6268]], "relaxed_in": "r²SCAN+rVV10", "starting_structure": "a calculated one from the Alexandria database"}, "ground_state": {"method": "r²SCAN+rVV10", "program": "our DFT code", "energy_above_hull_meV_per_atom": 41, "magnetic_order": "none"}, "run_times": {"this_property": ["Our DFT code, r²SCAN+rVV10 single point with Bader charges (18 atoms, 81 k-points): 8 s on 16 vCPUs (AMD EPYC)."]}}